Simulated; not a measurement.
{"material": "amorphous Zr₆₃Zn₃₇ oxide", "nominal_atomic_percent": {"O": 61.98, "Zn": 14.07, "Zr": 23.95}, "how_its_cells_were_made": "The learned potential PET-MAD-S 1.6 cooled 6 melts of about 100 atoms (starting temperature 3400 to 4000 K) at 76 to 89 K/ps, with its pressure corrected to DFT's, to 45% of their starting temperature, and then to 300 K in a few ps. VASP, in r²SCAN+rVV10 without spin, then relaxed each glass's atoms and volume at 0 K. Springs kept the hot anions from pairing. So fast a quench leaves more disorder than a real glass has, and the composition may really crystallise or unmix.", "cell": "Number 5 of 6. One cell's values scatter about the glass's.", "atoms_in_the_cell": {"O": 62, "Zn": 14, "Zr": 24}, "structure": {"method": "A learned potential's quench, last relaxed in r²SCAN+rVV10 by our DFT code.", "cubic_cell_side_angstrom": 10.581, "positions_angstrom": {"O": [[6.68, 4.36, 3.96], [10.45, 1.26, 0.96], [7.17, 5.04, 6.56], [2.64, 4.85, 7.69], [2.74, 8.47, 10.34], [3.41, 1.04, 5.89], [4.8, 9.92, 4.11], [0.87, 2.39, 7.73], [10.38, 6.0, 4.17], [7.23, 6.14, 9.28], [9.04, 3.86, 4.79], [3.97, 4.05, 4.67], [1.84, 6.15, 2.38], [4.54, 4.65, 1.43], [5.63, 3.07, 7.14], [10.23, 9.7, 2.93], [7.71, 6.96, 4.11], [8.21, 1.46, 4.46], [2.84, 0.49, 0.69], [4.65, 1.58, 2.45], [5.18, 1.13, 10.36], [0.01, 8.07, 0.57], [0.05, 8.44, 5.01], [8.63, 9.72, 6.44], [7.53, 3.6, 9.66], [9.42, 6.46, 1.9], [0.24, 0.79, 5.57], [8.45, 2.83, 7.14], [7.8, 0.87, 9.32], [4.75, 6.39, 9.92], [7.79, 8.65, 9.27], [4.96, 3.57, 9.74], [1.82, 5.56, 10.35], [4.32, 7.89, 2.01], [5.21, 0.4, 7.91], [7.61, 1.29, 1.5], [1.33, 3.3, 4.86], [2.48, 3.0, 2.35], [10.17, 3.05, 9.73], [5.06, 6.76, 4.07], [4.84, 6.24, 7.29], [4.08, 8.69, 8.01], [5.67, 1.78, 4.8], [6.14, 8.4, 6.58], [5.78, 9.9, 1.86], [2.23, 0.2, 8.52], [1.12, 7.38, 7.85], [2.97, 8.83, 5.83], [10.12, 3.88, 2.03], [8.16, 9.0, 1.22], [10.39, 10.15, 9.39], [10.45, 4.72, 7.13], [2.17, 6.4, 5.45], [8.91, 6.85, 7.07], [9.78, 5.68, 9.67], [2.13, 8.63, 3.07], [2.25, 2.85, 10.02], [7.43, 9.57, 3.87], [2.31, 0.57, 3.5], [7.61, 4.24, 1.54], [6.86, 6.75, 1.27], [5.45, 9.01, 10.06]], "Zn": [[4.98, 4.91, 3.27], [0.94, 8.49, 9.47], [0.24, 5.4, 0.9], [8.82, 10.06, 8.26], [9.93, 9.94, 1.01], [1.23, 1.49, 2.23], [2.5, 4.49, 5.8], [3.14, 7.1, 3.84], [1.22, 4.37, 3.17], [1.62, 9.74, 4.72], [4.53, 4.44, 7.99], [7.88, 8.01, 5.85], [1.81, 0.95, 6.81], [5.97, 6.2, 5.65]], "Zr": [[6.96, 10.21, 0.15], [3.81, 2.63, 0.75], [10.24, 2.78, 5.99], [3.27, 6.75, 0.64], [8.51, 5.14, 3.31], [5.94, 7.7, 8.58], [8.63, 7.26, 0.09], [2.99, 7.2, 7.15], [9.25, 10.3, 4.66], [6.35, 8.02, 2.81], [3.65, 9.92, 2.35], [0.02, 6.71, 6.12], [0.86, 1.35, 9.63], [8.49, 4.86, 8.06], [3.86, 10.2, 9.52], [6.22, 4.97, 0.17], [8.83, 2.8, 0.72], [7.06, 3.16, 5.55], [6.21, 2.06, 8.75], [1.05, 4.37, 8.91], [0.26, 7.68, 2.91], [3.63, 2.14, 4.2], [6.53, 0.75, 3.27], [4.66, 9.94, 6.21]]}}, "density": {"method": "The volume that VASP's r²SCAN+rVV10 gave after the learned potential's quench.", "known_error": "It was 4% from the measured density (root mean square) in 45 oxide glasses and dense films.", "g_per_cm3": 5.74}, "thermal_conductivity": {"method": "Calculated by the harmonic theory of Allen and Feldman, in r²SCAN+rVV10 without spin, by our plane-wave PAW DFT code. That relaxed the cell's atoms again at its volume, to 0.003 eV/Å, and found its force constants by perturbation theory, at 500 eV and Γ. They were interpolated to 4×4×4 wavevectors, with the long-ranged forces of the Born charges. A mode's diffusivity sums its couplings to the others by the heat flux, and we gave that sum's delta function a Gaussian's standard deviation of 1.1 meV, which is four spacings of the lower half of the modes. The modes have Bose–Einstein statistics, and the structure is frozen at every temperature. Anharmonicity, the long free paths of sound waves, any electrons' heat and a film's interfaces are left out.", "known_error": "It usually reads low, and it failed its check on films. For about 55 bulk oxide glasses at room temperature, it gave a median 0.8 of the measured value, and 0.65 to 1.1 for eight in ten. About a quarter of those were measured as diffusivities, which we multiplied by our own heat capacities. For 19 oxide and nitride films the median was 0.8 too, but that range was 0.5 to 1.6, and it predicted the changes between one laboratory's films no better than assuming none. In–Zn and In–Ga–Zn oxides read 0.45 to 0.75, and no oxide of Hf or Zr could be checked. Other temperatures are nearly unchecked, and the cold values can be much lower still, as Si₃N₄'s was at 100 K.", "at_300_k_w_per_m_k": 1.06, "along_x_y_and_z_at_300_k_w_per_m_k": [1.06, 1.05, 1.08], "by_temperature_w_per_m_k": {"100 K": 0.523, "150 K": 0.738, "200 K": 0.888, "250 K": 0.99, "300 K": 1.06, "400 K": 1.15, "500 K": 1.19, "600 K": 1.22}}, "dielectric_response": {"method": "Perturbation theory in r²SCAN+rVV10 by our DFT code, on a shifted 2×2×2 mesh, with the ions' part from the harmonic modes at Γ. One soft mode can dominate that part in a cell.", "known_error": "These weren't themselves checked against measurements. In 356 oxide cells both constants were a median 2% above those of a method in VASP, whose static constant erred by about 25% against measured oxides. That one was 1.6 to 1.8 times too high for five of nine films with much La or Zr, and only 0.4 to 0.6 of the four highest measured constants, those of Nb₂O₅, SrTa₂O₆, LaLuO₃ and a bismuth borate.", "electronic_dielectric_constant": 4.67, "static_dielectric_constant": 22.8, "mean_born_charges_e": {"O": -2.48, "Zn": 2.23, "Zr": 5.1}}, "run_times": ["r²SCAN+rVV10 relaxation, perturbation theory with a field and Allen–Feldman sums in our DFT code (100 atoms): 589 s on 16 vCPUs (AMD EPYC)."]}